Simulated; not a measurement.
{"formula": "CuPtO2", "space_group": "Pmmm", "property": "altermagnetism and spin splitting", "method": {"name": "r²SCAN+U (U = 3 eV on Cu)", "program": "dft", "known_error": "Its classing of a given order agreed with a second analysis for all 137 antiferromagnets in our tests, so it is as sure as the calculated order and structure."}, "notes": ["These values belong to the calculated collinear order, which may well not be the real one, and another order would have others.", "The values leave out spin–orbit coupling.", "The remaining notes are on the crystal's structure and ground state.", "r²SCAN+U can choose the wrong magnetic order, or give one to a crystal that really has none."], "caution": "The crystal's structure or ground state is in some doubt; see the notes after the results.", "values": {"is_altermagnet": false, "largest_spin_moment_within_a_sphere_μB": 0.42}, "structure": {"cell": {"a": 2.941, "b": 3.086, "c": 5.264}, "sites": [["Cu", "1a", 0, 0, 0], ["Pt", "1h", 0.5, 0.5, 0.5], ["O", "2s", 0.5, 0, 0.2495]], "relaxed_in": "r²SCAN+U (U = 3 eV on Cu)", "starting_structure": "a calculated one from the Alexandria database"}, "ground_state": {"method": "r²SCAN+U", "program": "dft", "energy_above_hull_meV_per_atom": 75, "magnetic_order": "antiferromagnetic", "kind_of_order_is_decided_in_this_method": false}, "notes_on_the_results": {"notes": ["In the calculated order, spins are opposed in all of the Cu–Cu pairs at 2.94 Å and in all at 3.09 Å. The real crystal's pattern can be another.", "It isn't an altermagnet, since a translation takes one spin's atoms to the other's, which makes the two spins' bands the same at every k-point. None of the orders that were searched is one.", "The remaining notes are on the crystal's structure and ground state.", "The crystal lies 75 meV per atom above another structure of this formula, one from the Materials Project in space group Pmna.", "The magnetic order is undecided, since the lowest states are too close to rank with confidence.", "The crystal comes out as a metal with its U, which suits insulators: a U favours moments, and an order of charges or orbitals that would open a gap can be missed."]}}